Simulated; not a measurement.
{"formula": "PrYbSe3", "space_group": "Cmcm", "property": "surface energy and work function", "of": {"face": "(0 2 1)", "termination": "half a plane of Yb, with Se at 0.80 Å beneath it as cut"}, "method": {"name": "r²SCAN+rVV10 on a slab", "program": "our DFT code", "known_error": "In our r²SCAN tests on four faces of Fe and Ni, work functions were 0.25 to 1.0 eV too low, and Fe's mean surface energy matched measurement; other magnets' are untested."}, "notes": ["The slab was started in the crystal's magnetic order, and no other was tried at the face.", "Its f electrons can settle in other orbitals than the crystal's, which isn't checked directly. In our tests that moved a metal's surface energy by about 0.1 J/m², and made an oxide's far too high.", "The surface stress is rough: in our test on one face of a metal, it went from 0.8 to 1.9 N/m with the mesh and the thickness.", "The moments are sizes, for each element's outermost atoms, however deep those lie. Each is within a sphere whose radius is about 0.4 of its atom's shortest bond, so a change in that bond at the face changes the value by that alone.", "The cut leaves half of one plane on each side, and a face that ends in a whole plane can have very different values.", "The slab is bare and stoichiometric. A learned potential (PET-OMat) chose its cut and starting positions, from which r²SCAN+rVV10 relaxed it, with its middle held. A reconstruction may have been missed, and no other thickness was tried.", "The values leave out spin–orbit coupling.", "The remaining notes are on the crystal's structure and ground state.", "Pr is calculated as trivalent, with its 4f electrons held in the core, so their moment and levels are left out. Its PAW file is pslibrary's, regenerated with an added f projector that was set by agreement with VASP.", "r²SCAN binds trivalent Yb too weakly, by about 0.6 eV for each Yb atom beyond its usual error, and divalent YbCl₂ by 0.4, in our tests against measurement. It also puts Yb's filled 4f levels too high, which narrows the gap of a compound of divalent Yb or closes it.", "The ground state's values with spin–orbit coupling are our DFT code's without it, plus the changes that VASP finds in r²SCAN, since our DFT code can't add it with our PAW files that hold 4f electrons in the core.", "r²SCAN+rVV10 can give a metal moments that are too large, or that the real one lacks, and can choose the wrong order."], "caution": "Some of these results are doubtful; see the notes after them.", "values": {"surface_energy_J_per_m2": 0.89, "work_function_eV": 6.12, "tensile_surface_stress_averaged_over_directions_N_per_m": -0.3, "outer_atoms_move_out_from_slab_middle_A": {"Yb": -1.26}, "moment_within_spheres_of_topmost_atoms_μB": {"Yb": 0.54}, "their_moment_within_spheres_in_the_crystal_μB": {"Yb": 0.64}}, "structure": {"cell": {"a": 4.052, "b": 13.069, "c": 9.968}, "sites": [["Pr", "4c", 0, 0.2522, 0.25], ["Yb", "4a", 0, 0, 0], ["Se", "4c", 0, 0.9153, 0.25], ["Se", "8f", 0, 0.3553, 0.5643]], "relaxed_in": "r²SCAN+rVV10", "starting_structure": "a measured one from the Crystallography Open Database", "slab": {"atoms": 40, "thickness_A": 10.9, "surface_cell": {"a": 8.1, "b": 12.09, "gamma": 99.6}}}, "ground_state": {"method": "r²SCAN+rVV10", "program": "our DFT code", "energy_above_hull_meV_per_atom": 31, "magnetic_order_without_the_4f_moments_of_Pr": "antiferromagnetic"}, "notes_on_the_results": {"notes": ["Relaxing forms new Yb–Se bonds of 3.03 Å in place of severed ones.", "It moves Yb atoms by up to 1.9 Å, so the values are of a face that has rearranged, and may no longer end as it was cut.", "The cut breaks 8.3 Pr–Se (3.08 Å) and 6.2 Yb–Se (2.73 to 2.84 Å) bonds per nm², for the two new faces together.", "The remaining notes are on the crystal's structure and ground state.", "With an open 4f shell on Yb, the crystal may really have a gap: in our tests r²SCAN left none in NaYbS₂, to which HSE06 gave 2.2 eV.", "Spin–orbit coupling takes the ground state's density of states at the Fermi level from 0.30 to 0.45 per eV per atom."]}, "run_times": {"this_property": ["The learned potential PET-OMat, first guess at the structure, which DFT may not use (20 atoms): 10 s on 4 vCPUs (AMD EPYC).", "The learned potential PET-OMat, screening and relaxations of candidate slabs, 3 runs (at most 96 atoms): from 80 s (1 face) to 3.6 min (12 faces) on 16 vCPUs, summing to 6.9 min.", "Our DFT code, r²SCAN+rVV10 relaxation in a fixed cell, 3 runs (spin-polarised, cell with vacuum, 6 steps): from 5.3 min (40 atoms, 15 k-points) to 10 min (60 atoms, 15 k-points) on 16 vCPUs, summing to 23 min.", "Our DFT code, r²SCAN+rVV10 single point, 5 runs (spin-polarised): from 3.3 min (20 atoms, 392 k-points) to 15 min (40 atoms, 56 k-points, cell with vacuum) on 16 vCPUs (Intel Xeon), summing to 45 min.", "Our DFT code, r²SCAN+rVV10 single point (40 atoms, 35 k-points, spin-polarised, cell with vacuum): 8.4 min on 32 vCPUs (Intel Xeon).", "Together these used 25 vCPU-hours.", "These runs were for 3 cuts of its faces together."]}}